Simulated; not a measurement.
{"formula": "CsPbI3", "space_group": "Pnma", "property": "the gap in a hybrid made for molecules, with unscreened exchange at long range", "method": {"name": "a long-range corrected hybrid, starting from the crystal as relaxed in r²SCAN+rVV10", "program": "dft", "settings": {"hybrid": "LC-wPBE"}, "run_in": "LC-ωPBE", "as_run": ["The DFT code calculated the crystal as relaxed in r²SCAN+rVV10, with no atom moved, in LC-ωPBE, which has no exact exchange at short range and 100% at long range, on PBE."], "in_general": "CAM-B3LYP (Yanai et al., 2004) and LC-ωPBE (Vydrov and Scuseria, 2006) lack a crystal's screening. Spin–orbit coupling and zero-point motion are left out. Allowing for those, in our tests CAM-B3LYP's gaps were 1 to 3 eV too wide in semiconductors and main-group oxides, and LC-ωPBE's 4 to 5, reaching 5 and 7 with partly filled d shells. CAM-B3LYP was within about 1 eV in alkali halides and alkaline-earth fluorides. The DFT code gives the levels and the moments. Our own scripts find the band edges, taking levels between the k-mesh's points from a like hybrid of shorter range.", "caveats": ["Spin–orbit coupling, which is left out, may narrow this gap. In our tests on 186 insulators with lead, pooled over methods from PBE and r²SCAN to hybrids and G₀W₀, it took 0.3 eV off the gap in the median, and up to 1.4.", "Two forms have this group. This is the yellow one, and the black perovskite is calculated apart."]}, "notes": ["The DFT code calculated the crystal as relaxed in r²SCAN+rVV10, with no atom moved, in LC-ωPBE, which has no exact exchange at short range and 100% at long range, on PBE."], "structure": {"cell": {"a": 10.448, "b": 4.789, "c": 17.746}, "sites": [["Cs", "4c", 0.0836, 0.25, 0.1715], ["Pb", "4c", 0.3396, 0.25, 0.9391], ["I", "4c", 0.1999, 0.25, 0.7862], ["I", "4c", 0.3385, 0.25, 0.5022], ["I", "4c", 0.4669, 0.25, 0.1142]], "relaxed_in": "r²SCAN+rVV10", "starting_structure": "a measured one from the Crystallography Open Database"}, "values": {"band_gap_by_LC-ωPBE_in_eV": 7.57}, "notes_on_the_results": {"notes": ["Band gap (LC-ωPBE): 7.57 eV, indirect, from a point near k = (0, 0.17, 0) to the zone-boundary point k = (0.5, 0, 0). The least direct gap is 7.65 eV, at a point near k = (0.39, 0, 0). Spin–orbit coupling, which is left out, may narrow this gap. In our tests on 186 insulators with lead, pooled over methods from PBE and r²SCAN to hybrids and G₀W₀, it took 0.3 eV off the gap in the median, and up to 1.4. r²SCAN+rVV10's own gap is 2.82 eV, from a point near k = (0, 0.17, 0) to the zone-boundary point k = (0.5, 0, 0.5), and its least direct gap is 2.87 eV. Here k is in the reciprocal axes of the conventional cell."]}, "run_times": {"this_calculation": ["LC-ωPBE single point (20 atoms, 10 k-points): 1.9 min on 32 vCPUs (AMD EPYC).", "The DFT code, double-range-separated hybrid single point with band energies (20 atoms, 10 k-points, bands at 9 k-points): 8.0 min on 32 vCPUs (Intel Xeon).", "Together these used 5.3 vCPU-hours."]}}